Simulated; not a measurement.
{"formula": "Mg(OH)Cl", "space_group": "P6_3mc", "property": "spin–orbit splittings at the band edges", "method": {"name": "r²SCAN with spin–orbit coupling", "program": "dft", "known_error": "In our tests on 11 semiconductors with no atom heavier than tellurium, r²SCAN's split-off energies were typically 5% under the measured ones (in Carrier and Wei, arXiv:cond-mat/0403409), while its gaps are usually too narrow, and its spin splittings have had only one test against measurement (Sakano et al., arXiv:1205.3005)."}, "notes": ["The bands, and so the gap, were made self-consistent with spin–orbit coupling, with no atom moved.", "The remaining notes are on the crystal's structure and ground state.", "The gap in r²SCAN+rVV10 is typically 20 to 30% too narrow, by our tests."], "values": {"r²SCAN_gap_without_the_coupling_eV": 5.23, "r²SCAN_gap_with_the_coupling_eV": 5.19, "valence_top_at": "Γ", "conduction_bottom_at": "Γ", "valence_spin_splitting_meV": 0, "valence_spin_splitting_coefficient_α_eV_Å": "under 0.05", "conduction_spin_splitting_meV": 0, "conduction_spin_splitting_coefficient_α_eV_Å": "under 0.05"}, "structure": {"cell": {"a": 3.363, "c": 10.252}, "sites": [["Mg", "2b", "1/3", "2/3", 0], ["O", "2a", 0, 0, 0.0746], ["H", "2a", 0, 0, 0.1691], ["Cl", "2b", "1/3", "2/3", 0.3397]], "relaxed_in": "r²SCAN+rVV10", "starting_structure": "a calculated one from the Open Quantum Materials Database"}, "ground_state": {"method": "r²SCAN+rVV10", "program": "dft", "energy_above_hull_meV_per_atom": 26, "magnetic_order": "none"}, "notes_on_the_results": {"notes": ["Without the coupling, neither edge is a threefold level that lies clear of the other bands, so no split-off energy is given.", "Spins at the valence edge: the band's two branches lie within 1 meV of each other. Near Γ they have no splitting that is linear in k, or one with a coefficient under 0.05 eV Å.", "Spins at the conduction edge: the band's two branches lie within 1 meV of each other. Near Γ they have no splitting that is linear in k, or one with a coefficient under 0.05 eV Å. The fit gives about 0.005, which is too small to be resolved here.", "The remaining notes are on the crystal's structure and ground state.", "The crystal lies 26 meV per atom above another structure of this formula, one built by analogy with a form of CuOHCl, in space group P2_1/c."]}, "run_times": {"this_property": ["r²SCAN single point, 2 runs (8 atoms): 8 s (147 k-points) and 9 s (484 k-points) on 4 vCPUs.", "r²SCAN single point with band energies, 2 runs (8 atoms, 147 k-points): 4 s (bands at 3 k-points) and 5 s (bands at 57 k-points) on 4 vCPUs.", "r²SCAN+SOC single point with band energies (8 atoms, 147 k-points, with a search for the band edges over many further k-points): 21 s on 16 vCPUs (Intel Xeon).", "Together these used 7.3 vCPU-minutes."]}}